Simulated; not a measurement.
{"formula": "Ta3Mn2Rh", "space_group": "P4/mmm", "property": "plasma frequency and Fermi velocity", "method": {"name": "r²SCAN", "program": "The DFT code and BoltzTraP2 26.3.1", "known_error": "In our tests on 28 metals, its plasma frequencies missed the measured ones by 13% in the median and were mostly too high, most of all in the magnets Fe and FeSn, at 1.7 and 2.6 times the measured."}, "notes": ["BoltzTraP2 interpolated the bands from 816 irreducible k-points. The sums over the Fermi surface are at 300 K, without spin–orbit coupling. The plasma frequency is Drude's, unscreened. All electrons are taken to have one mean free path λ, which isn't calculated. Correlations that make electrons heavier are left out.", "These are the figures of the magnetic order that is given, and can change much with that order."], "caution": "The crystal's structure or ground state is in some doubt; see the notes after the results.", "values": {"plasma_frequency_eV": 3.61, "rms_fermi_velocity_1e5_m_per_s": 3.65, "resistivity_times_mean_free_path_1e-16_ohm_m2": 15.2, "lowest_plasma_frequency_eV": 2.23, "highest_plasma_frequency_eV": 4.13, "resistivity_times_mean_free_path_along_best_axis_1e-16_ohm_m2": 11.8, "resistivity_times_mean_free_path_along_worst_axis_1e-16_ohm_m2": 35.0}, "structure": {"cell": {"a": 3.013, "c": 9.718}, "sites": [["Ta", "1a", 0, 0, 0], ["Ta", "2g", 0, 0, 0.3153], ["Mn", "2h", 0.5, 0.5, 0.1586], ["Rh", "1d", 0.5, 0.5, 0.5]], "relaxed_in": "r²SCAN", "starting_structure": "a calculated one from the Alexandria database"}, "ground_state": {"method": "r²SCAN", "program": "dft", "energy_above_hull_meV_per_atom": 95, "magnetic_order": "antiferromagnetic"}, "notes_on_the_results": {"notes": ["The plasma frequency is 4.13 eV in the ab plane and 2.23 along c, with a root mean square of 3.61. On their own k-mesh, these sums have 0.55 states per eV and atom at the Fermi level.", "The resistivity times λ is 11.8 × 10⁻¹⁶ Ω m² in the ab plane and 35.0 along c, with a harmonic mean of 15.2.", "The remaining notes are on the crystal's structure and ground state.", "DFT often gives a metal weak moments that the real one lacks, so this one's may not be real."]}, "run_times": {"this_property": ["r²SCAN single point with band energies, 8 runs (12 atoms, 512 k-points, spin-polarised): from 24 s (bands at 135 k-points) to 60 s (bands at 320 k-points) on 16 vCPUs (AMD EPYC), summing to 5.4 min.", "BoltzTraP2, band interpolation and Boltzmann transport, 4 runs (12 atoms): from 5 s (20 bands, 63 irreducible k-points) to 27 s (24 bands, 816 irreducible k-points) on 4 vCPUs (AMD EPYC), summing to 56 s.", "Together these used 90 vCPU-minutes."]}}